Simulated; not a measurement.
{"formula": "LuBiTe3", "space_group": "R3m", "property": "spin–orbit splittings at the band edges", "method": {"name": "r²SCAN with spin–orbit coupling", "program": "dft", "known_error": "In our tests on 11 semiconductors with no atom heavier than tellurium, r²SCAN's split-off energies were typically 5% under the measured ones (in Carrier and Wei, arXiv:cond-mat/0403409), while its gaps are usually too narrow, and its spin splittings have had only one test against measurement (Sakano et al., arXiv:1205.3005)."}, "notes": ["The bands, and so the gap, were made self-consistent with spin–orbit coupling, with no atom moved.", "Coordinates of k are in the reciprocal axes of the conventional cell.", "The remaining notes are on the crystal's structure and ground state.", "The ground state's two gaps alone don't show whether spin–orbit coupling has inverted the bands.", "Without spin–orbit coupling, the gap in r²SCAN+rVV10 of a compound of Pb, Bi or Po can be far wider than the real one, as it is in PbTe and Bi₂Te₃.", "With spin–orbit coupling a gap in r²SCAN+rVV10 is usually too narrow, unless the bands are inverted, so it needn't be nearer the real one than the gap without."], "caution": "Some of these results are doubtful; see the notes after them.", "values": {"r²SCAN_gap_without_the_coupling_eV": 1.28, "r²SCAN_gap_with_the_coupling_eV": 0.07, "valence_top_at": "near k = (0.03, 0.01, 1.49)", "conduction_bottom_at": "near k = (0.02, 0.02, 1.5)", "valence_spin_splitting_meV": 160, "conduction_spin_splitting_meV": 360, "conduction_spin_splitting_coefficient_α_eV_Å": 3.5}, "structure": {"cell": {"a": 4.317, "c": 31.247}, "sites": [["Lu", "3a", 0, 0, 0], ["Bi", "3a", 0, 0, 0.2031], ["Te", "3a", 0, 0, 0.3837], ["Te", "3a", 0, 0, 0.607], ["Te", "3a", 0, 0, 0.8152]], "relaxed_in": "r²SCAN+rVV10", "starting_structure": "a calculated one from the Materials Project"}, "ground_state": {"method": "r²SCAN+rVV10", "program": "dft", "energy_above_hull_meV_per_atom": 23, "magnetic_order": "none"}, "notes_on_the_results": {"notes": ["In so narrow a gap the coupling may have inverted the bands, which this calculation doesn't check.", "Without the coupling, the valence edge at the zone-boundary point k = (0, 0, 1.5) has three levels within 264 meV. With it, the second pair of levels there lies 6.0 meV lower than the first, and the third 757 meV lower. The closest fit to one threefold level has a split-off energy of 729 meV. That doesn't count as a value, since the fit misses one of the levels by 95 meV.", "Without the coupling, the conduction edge isn't a threefold level that lies clear of the other bands, so it gets no split-off energy.", "Spins at the valence edge: the band's two branches lie 156 meV apart. The edge lies 0.062 Å⁻¹ from the zone-boundary point k = (0, 0, 1.5), where time reversal makes them meet, and 148 meV higher than the band there. At that point another level lies only 6.0 meV away, so no one linear coefficient describes it. In the directions that were tried, a step of 0.004 Å⁻¹ parts the two levels nearest the gap as an α of up to 0.69 eV Å would, which doesn't count.", "Spins at the conduction edge: the band's two branches lie 358 meV apart. The edge lies 0.057 Å⁻¹ from the zone-boundary point k = (0, 0, 1.5), where time reversal makes them meet, and 144 meV lower than the band there. Near that point they part by 2αk, with a linear coefficient α of 3.55 eV Å across [0 0 1] and next to nothing along it. The spins circle round the point at right angles to k, in Rashba's pattern. Their component along any one axis makes up at most 50% of their squared length, with each direction of k weighted by its splitting squared. Rashba's pattern makes up 100% of the spins' squared length, with the same weights."]}, "run_times": {"this_property": ["r²SCAN single point, 2 runs (5 atoms): 8 s (64 k-points) and 14 s (338 k-points) on 4 vCPUs (Intel Xeon).", "r²SCAN single point with band energies, 4 runs (5 atoms, 64 k-points): from 8 s (bands at 49 k-points) to 12 s (bands at 31 k-points) on 4 vCPUs, summing to 37 s.", "r²SCAN+SOC single point with band energies (5 atoms, 64 k-points, with a search for the band edges over many further k-points): 35 s on 16 vCPUs (Intel Xeon).", "Together these used 13 vCPU-minutes."]}}